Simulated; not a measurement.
{"formula": "Na3PaZr2Se6", "space_group": "P-1", "property": "orbital make-up of the electronic states", "method": {"name": "r²SCAN, with Löwdin's projections of the states", "program": "our DFT code", "known_error": "In our tests on 61 crystals, our DFT code and VASP agreed within 0.05 eV on a centre and 1 point on a share nine times in ten, but another choice of orbitals often changes a share by 10 to 60% of itself, and typically moves a centre by 0.1 eV, or by 0.3 for an early metal's d and 0.7 for a metal's p."}, "notes": ["Our DFT code projects the states on free atoms' orbitals, made orthogonal by Löwdin's method, and our own script averages over energy, so counts and shares are approximate.", "A shell's centre is the mean energy of the middle 80% of its filled states, over all its element's atoms, and its marks are the means around their 10% and 90% points. Its count includes its share of the bonds, so a formally empty shell has one too.", "Energies are from the Fermi level, and states are counted down to −12 eV, or −17 for Pa 6d, Zr 4d and Se 4p. A shell may have gaps between its marks, so its centre is a mean and needn't be a level. Weight in a distant band can pull a mark far out, and the centre too.", "In reality the 5f states of Pa are much changed by spin–orbit coupling and by correlation, which are left out, so their figures are only a rough guide.", "Densities of states are of both spins, and are converged to about 5%, except beside narrow peaks and in dips. Those at the Fermi level are averaged over about 0.1 eV, so beside a steep edge they take in its tail.", "The rest of the states lies in shells that aren't named, such as most elements' outer s, or in no orbital, as between the atoms. Most metals' empty p shells aren't projected on, so their neighbours' counts and shares take in part of that weight.", "The d shell of Pa is wide enough to take in part of the neighbours' states, so its weight in the filled states and at the Fermi level can be too high.", "These states are calculated without spin–orbit coupling, which would split Se 4p.", "The remaining notes are on the crystal's structure and ground state.", "Few compounds of Pa have been made, so a missing competing phase is likelier than usual.", "A partly filled 5f shell has several states in r²SCAN, and a calculation can end in one that is up to 0.1 eV per atom above the lowest, with another gap and another ranking of the magnetic orders. In our tests, r²SCAN's volumes for metals with moments on uranium, plutonium or americium ran from 6% too small to 15% too large. An order of the 5f electrons can distort a crystal far more here than it really does: in our tests it strained a cubic one by 3.5%.", "The ground state's moments on protactinium are the spins alone, without the orbital moments that spin–orbit coupling brings. The real moments on protactinium, and their order, may be quite different, and in many such metals they vanish.", "DFT can miss strong correlation in the 5f bands of protactinium, so the real states at the Fermi level may be quite different.", "r²SCAN can give a metal moments that are too large, or that the real one lacks, and can choose the wrong order."], "structure": {"cell": {"a": 6.8, "b": 6.8, "c": 7.485, "alpha": 72.33, "beta": 81.36, "gamma": 60.08}, "sites": [["Na", "1a", 0, 0, 0], ["Na", "2i", 0.3259, 0.3421, 0.0013], ["Pa", "1g", 0, 0.5, 0.5], ["Zr", "2i", 0.3464, 0.8446, 0.5002], ["Se", "2i", 0.0025, 0.7686, 0.7272], ["Se", "2i", 0.3408, 0.0793, 0.7408], ["Se", "2i", 0.3439, 0.5792, 0.2722]], "relaxed_in": "r²SCAN", "starting_structure": "a calculated one from the Alexandria database"}, "values": {"filled_shells": {"Pa 6d": {"electrons_per_atom": 2.6, "centre_eV": null, "lower_mark_eV": null, "upper_mark_eV": -1.4}, "Pa 5f": {"electrons_per_atom": 1.8, "centre_eV": -1.27, "lower_mark_eV": -3.8, "upper_mark_eV": -0.1}, "Zr 4d": {"electrons_per_atom": 2.9, "centre_eV": -2.99, "lower_mark_eV": null, "upper_mark_eV": -0.3}, "Se 4p": {"electrons_per_atom": 4.7, "centre_eV": -3.94, "lower_mark_eV": -5.3, "upper_mark_eV": -2.8}}, "states_at_the_fermi_level_per_eV_per_atom": 0.24, "mean_states_per_eV_per_atom_in_ranges_from_the_fermi_level": {"−1.5 to 0 eV": 0.22, "−0.3 to 0 eV": 0.29, "0 to 0.3 eV": 0.3, "0 to 1.5 eV": 0.96}, "shares_at_the_fermi_level_percent": {"Zr 4d": 45, "Pa 5f": 32, "Pa 6d": 10, "Se 4p": 8, "the rest": 5}, "states_at_the_fermi_level_per_eV_per_atom_of_its_element": {"Pa 6d": 0.28, "Pa 5f": 0.92, "Zr 4d": 0.65, "Se 4p": 0.039}}, "ground_state": {"method": "r²SCAN", "program": "our DFT code", "energy_above_hull_meV_per_atom": 44, "magnetic_order": "antiferromagnetic"}, "notes_on_the_results": {"notes": ["Part of Pa 6d lies far down, among the s bands, which pull its lower mark down to −14.0 eV, and can pull its centre too, which comes out at −5.17 eV, so neither is given as a value.", "Part of Zr 4d lies far down, among the s bands, which pull its lower mark down to −8.1 eV, so that isn't given as a value.", "Within 1.5 eV of the Fermi level the density of states, per eV and atom and averaged over about 0.1 eV, is highest (2.19) at +1.30 eV. Unaveraged, it is under 0.002, as in a gap or a very light band, from about −2.18 to −0.78 eV.", "The remaining notes are on the crystal's structure and ground state.", "The crystal's relaxation began in space group C2/m with 12 atoms in the primitive cell, and didn't keep that symmetry.", "Against the structure on which the magnetic orders were first compared, the lowest one's relaxation shifts atoms by up to 0.16 Å."]}, "run_times": {"this_property": ["Our DFT code, r²SCAN single point with density of states (24 atoms, 90 k-points, 540-point k-mesh for the density of states, spin-polarised): 7.6 min on 16 vCPUs (Intel Xeon)."]}}